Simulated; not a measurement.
{"formula": "Y2(CN2)3", "space_group": "C2/m", "property": "large polarons", "method": {"name": "r²SCAN, by Fröhlich's model and Feynman's solution of it, from the band masses, the Born charges and the vibrations at Γ", "program": "dft", "known_error": "In our tests on six simple semiconductors and halides, the electrons' coupling lay within 20% of the value that follows from measurements in five (listed by Devreese, arXiv:cond-mat/0004497) and was half of it in CuCl (whose measured phonon we took from memory), and holes, edges of d or f bands and compounds of Pb, Bi or Po weren't tested."}, "notes": ["Masses are in electron masses, at the polar phonons' energy from each band edge, and α is the Fröhlich coupling. The model leaves out short-range forces, which can trap a carrier whatever its α.", "Here k is in the reciprocal vectors of the cell that is given.", "The remaining notes are on the crystal's structure and ground state.", "The gap in r²SCAN is typically 20 to 30% too narrow, by our tests."], "values": {"electron_frohlich_coupling": 2.95, "electron_polaron_binding_meV": 173, "electron_polaron_mass_m_e": 2.0, "hole_frohlich_coupling": 4.0, "hole_polaron_binding_meV": 239, "hole_polaron_mass_m_e": null, "mean_longitudinal_polar_phonon_meV": 59}, "structure": {"cell": {"a": 14.299, "b": 3.779, "c": 5.219, "beta": 95.94}, "sites": [["Y", "4i", 0.1342, 0, 0.5704], ["C", "2a", 0, 0, 0], ["C", "4i", 0.3284, 0, 0.9057], ["N", "4i", 0.0119, 0, 0.2354], ["N", "4i", 0.31, 0, 0.6682], ["N", "4i", 0.3434, 0, 0.1376]], "relaxed_in": "r²SCAN", "starting_structure": "a calculated one from the Materials Cloud three-dimensional crystals database, as copied in the data set Massive Atomic Diversity"}, "ground_state": {"method": "r²SCAN", "program": "dft", "energy_above_hull_meV_per_atom": 0, "magnetic_order": "none"}, "notes_on_the_results": {"notes": ["ε∞ is 4.21 and ε₀ is 10.7, and 1/ε∞ − 1/ε₀, as a mean over directions, is 0.148. The longitudinal polar modes that screen most lie between 45 and 90 meV.", "Electrons, at a point near k = (0.95, 0.45, 0): the conductivity mass is 0.83, and α uses ⟨√m⟩² = 1.4. Summed over the polar modes, α is 2.95, and with a mean phonon of 56 meV the length √(ħ/2mω) is 7.1 Å. The polaron is bound by 173 meV, and its mass is 2.0. With the band's anisotropy, the coupling adds to the polaron's mass, to first order, as α = 4.21 would in a round band. By direction and band, the masses run from about 0.32 to 11 or more, so one mass stands for them only roughly.", "Holes, at the zone-boundary point k = (1, 0, 0): the conductivity mass is 1.9, and α uses ⟨√m⟩² = 2.5. Summed over the polar modes, α is 4.00, and with a mean phonon of 56 meV the length √(ħ/2mω) is 5.2 Å. The polaron is bound by 239 meV, and its mass is 7.0. With the band's anisotropy, the coupling adds to the polaron's mass, to first order, as α = 5.46 would in a round band. By direction and band, the masses run from about 0.66 to 21 or more, so one mass stands for them only roughly. So heavy a carrier, with so short a length, may really be a small polaron, which this model doesn't describe. The band is no ellipsoid, and by a rough estimate its warping could change the polaron's mass by over a fifth. So the polaron's mass counts as no value.", "Each band within 0.12 eV of an edge is calculated out to 0.4 Å⁻¹ from it, and interpolated smoothly between the calculated directions. The conductivity mass is from the carriers' mean squared speed in those bands, by Boltzmann's weights. Their kT is set to two fifths of the phonons' energy, so that a parabolic band's current would be carried at that energy.", "For the coupling and the range of masses, a band is taken as a parabola in each direction, which understates α and the polaron's mass where it flattens further out. Where it doesn't reach the phonons' energy, the parabola is fitted where it comes nearest to that, and is rough. In the coupling, a split-off band counts by its Boltzmann factor at 300 K, or is left out if it's over 0.04 eV away and flat in some direction. A polaron's mass is the conductivity mass times the factor that Feynman's whole solution gives for the ellipsoid that best fits its band."]}, "run_times": {"this_property": ["r²SCAN DFPT Γ-point phonons, permittivity and Born charges with their ground state (11 atoms, 135 k-points, 240-point k-mesh for the field's response in a reduced basis): 4.7 min on 16 vCPUs (Intel Xeon).", "r²SCAN single point with band energies (11 atoms, 72 k-points, bands at 393 k-points): 17 s on 16 vCPUs (Intel Xeon).", "r²SCAN single point with band energies, 4 runs (11 atoms, 72 k-points): from 7 s (bands at 1 k-point) to 81 s (bands at 562 k-points) on 4 vCPUs (Intel Xeon), summing to 1.8 min.", "Together these used 86 vCPU-minutes."]}}